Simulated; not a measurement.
{"material": "P6₃/mcm Zr₅Si₃(0001) on Fd-3m TiW(111) [bcc (111)]", "family": "joints between two conductors", "design": {"substrate": "TiW", "film": "Zr5Si3", "fit": 1}, "method": "One abrupt interface between two stoichiometric slabs in vacuum, at 0 K, with the film strained to the substrate. Indices are on the axes of each space group's standard setting. Each crystal was relaxed beforehand in r²SCAN+rVV10 in VASP. The learned potential PET-MAD ranked its faces and endings, and with D3 chose the arrangement, and but for magnetic metals and some other magnets set the film's thinning and inner displacements and each slab's far face, which DFT holds as they are. r²SCAN+rVV10 in our DFT code (PAW, 480 eV, dipole correction) relaxed up to 6 Å on each side of the interface, and the same atoms of each slab alone, for up to three pairs of endings. The values are those of the pair with the highest work of separation less the cost of its two cuts, which is the potential's less what the bare slabs gain in DFT.", "check_against_measurements": {"summary": "The works were compared with published values for 30 pairs. The 6 pairs of solid elements, whose values rest on estimated surface energies, were 0.27 J/m² off (root mean square), but the 24 of a metal on a carbide, nitride or boride, mostly measured as liquid drops and then raised by 28% (the median by which the solid metals' calculated surface energies exceed their liquids' measured surface tensions), were 1.3 J/m² too high on average, and their differences hardly beat predicting none (1.15 against 1.26 J/m²). The work functions of 41 faces, nearly all of elements, were 0.31 eV off, and 0.11 eV too low on average. Works between other compounds, and the distance, are unchecked. About a fifth of the library was added after this comparison: most of its magnets, ordered alloys and semimetals, every crystal of over 24 atoms, and those with Pr, Nd or a noble gas.", "properties": {"work of separation": {"bar": "missed, with an error in a change of 1.18 J/m², against a bar of 0.45 and 1.44 for predicting no change", "least_change_taken_as_resolved": "1.45 J/m²"}, "contact potential": {"bar": "missed, with an error in a change of 0.41 eV, against a bar of 0.30 and 0.82 for predicting no change", "least_change_taken_as_resolved": "0.45 eV"}}}, "warnings": ["Under this face, TiW's ordered cell has planes with unlike shares of Ti and W, where a random alloy's are alike. So its bare levels and the values belong to this ordering and ending, and needn't be the alloy's.", "TiW is a small ordered cell, which stands for a crystal whose mixed atoms are usually disordered.", "Nothing tests how far the two crystals would react in time, or whether this interface could be grown. Other faces, endings or oxygen contents can give very different values."], "substrate": {"formula": "TiW", "space_group": "Fd-3m", "lattice_lengths_A": [6.341, 6.341, 6.341], "face": "(111)", "cells_in_the_ending": 1, "outer_planes_before_relaxing": "W, W at 0.9 Å, Ti at 1.8 Å, Ti at 2.7 Å", "on_the_relaxed_bare_face": "each element's outermost atom lies at a depth of 0.0 Å for W and 1.4 Å for Ti", "bare_work_function_eV": 4.46}, "film": {"formula": "Zr5Si3", "space_group": "P6_3/mcm", "lattice_lengths_A": [7.985, 7.985, 5.552], "face": "(0001)", "cells_in_the_ending": 1, "outer_planes_before_relaxing": "Zr₃Si₃, Zr₂ at 1.4 Å, Zr₃Si₃ at 2.8 Å", "on_the_relaxed_bare_face": "each element's outermost atom lies at a depth of 0.0 Å for Si and 0.1 Å for Zr", "note": "The lattice lengths are the unstrained crystal's, and the bare levels the strained film's.", "bare_work_function_eV": 4.02}, "fit": "1 cell of Zr₅Si₃(0001) on 3 of TiW(111), with [2-1-10] along [1-21], in 52.2 Å² and 88 atoms; the film is strained by −2.7% and −2.7% in the plane and +1.5% along its normal", "values": {"work_of_separation_J_per_m2": 4.82, "shortest_distance_across_A": 2.53, "contact_potential_eV": -0.43}, "standard_errors": {"work_of_separation_J_per_m2": 0.06, "contact_potential_eV": 0.62, "shortest_distance_across_A": 0.06}, "definitions": {"work_of_separation_J_per_m2": "The energy to part the interface into two relaxed slabs, with the film still strained.", "shortest_distance_across_A": "The shortest distance between an atom of the substrate and one of the film.", "contact_potential_eV": "The film's work function less the substrate's, on the bare faces that join.", "standard_errors": "Rough allowances for tied endings, a field in a slab, charge in r²SCAN's bands or a semimetal's gap on the k-mesh. They aren't statistical, and leave out the method's own error."}, "search": ["the learned potential PET-MAD, with D3's dispersion, relaxed 126 placings of 9 pairs of endings, and has a work of separation of 5.28 J/m² for this one", "TiW ends, before relaxing and in one cell of its face, in W, W at 0.9 Å, Ti at 1.8 Å, Ti at 2.7 Å", "Zr₅Si₃ ends, before relaxing and in one cell of its face, in Zr₃Si₃, Zr₂ at 1.4 Å, Zr₃Si₃ at 2.8 Å", "TiW's indices are on its ordered cell's axes, and its (111) is the (111) face of its parent bcc"], "other_endings": ["in the same DFT with Zr₅Si₃ ending in Zr₂, Zr₃Si₃ at 1.4 Å, Zr₂ at 2.8 Å, which ranks 0.14 J/m² behind: contact potential −1.68 eV and work of separation 4.70 J/m², with a bare work function of 2.78 eV for Zr₅Si₃ and Si–W nearest across (its joined cell's furthest atom, of Ti, moved 0.21 Å)", "in the same DFT with TiW ending in Ti, W at 0.9 Å, W at 1.8 Å, Ti at 2.7 Å, which ranks 0.17 J/m² behind: contact potential +0.76 eV and work of separation 4.41 J/m², with a bare work function of 3.26 eV for TiW and Si–W nearest across (its joined cell's furthest atom, of Ti, moved 0.52 Å)", "another pair of endings ties with the first, in this ranking or in the potential's alone, so its values could have come first"], "bonding": "shortest distance across 2.53 Å (Si–W, the film's atom first); contacts within 1.17 times their covalent radii and 0.7 Å of both atoms' shortest: Si–W 17.2 per nm² at 2.53–2.79 Å, Zr–W 21.1 per nm² at 2.79–3.23 Å, Zr–Ti 5.7 per nm² at 3.24 Å", "structure": {"cell_A": [[0.0, 7.766, 0.0], [-6.726, -3.883, 0.0], [0.0, 0.0, 40.96]], "symbols": "Ti Ti W W Ti Ti W W Ti Ti W W Ti Ti W W Ti Ti W W Ti Ti W W Ti Ti W W Ti Ti W W Ti Ti W W Ti Ti W W Ti Ti W W Ti Ti W W Zr Zr Zr Zr Zr Si Si Si Zr Zr Zr Zr Zr Si Si Si Zr Zr Zr Zr Zr Si Si Si Zr Zr Zr Zr Zr Si Si Si Zr Zr Zr Zr Zr Si Si Si", "substrate_atoms": 48, "positions_from_the_learned_potential_A": [[-4.49, 2.58, 6.64], [-4.48, -0.0, 7.51], [-2.24, 1.29, 8.26], [-4.49, 2.59, 9.22], [-4.49, -0.0, 10.16], [-2.24, 1.29, 11.07], [-4.48, 2.59, 11.97], [-4.48, 0.0, 12.88], [-2.24, 1.29, 13.8], [-4.48, 2.59, 14.71], [-4.49, 0.0, 15.62], [-2.24, 1.33, 16.52], [-4.48, 2.59, 17.51], [-4.5, 0.02, 18.43], [-2.24, 1.33, 19.24], [-4.48, 2.6, 20.27], [-0.0, 2.58, 6.64], [-6.72, 3.88, 7.51], [-4.48, 5.18, 8.26], [-0.0, 2.59, 9.22], [-0.0, -0.0, 10.16], [-4.48, -2.59, 11.07], [-6.73, -1.29, 11.97], [0.0, 0.0, 12.88], [-4.48, 5.18, 13.8], [0.0, 2.59, 14.71], [-6.72, -3.88, 15.62], [-4.51, -2.6, 16.52], [-6.72, -1.29, 17.51], [-6.7, -3.86, 18.43], [-4.51, -2.6, 19.24], [-6.72, -1.28, 20.27], [-2.25, 6.47, 6.64], [-2.24, 3.88, 7.51], [-6.72, 1.29, 8.26], [-2.24, 6.47, 9.22], [-2.24, 3.88, 10.16], [-0.0, 5.18, 11.07], [-2.24, 6.47, 11.97], [-2.24, 3.88, 12.88], [-6.73, 1.29, 13.8], [-2.24, 6.47, 14.71], [-2.24, 3.88, 15.62], [-6.7, 1.28, 16.52], [-2.24, -1.29, 17.32], [-2.24, 3.86, 18.43], [-6.7, 1.29, 19.24], [-2.24, -1.29, 19.7], [-4.48, 2.6, 34.32], [-6.72, -1.28, 34.32], [-2.24, 4.56, 32.75], [-3.91, -0.32, 32.76], [-0.57, -0.32, 32.76], [-2.24, 1.81, 32.98], [-6.28, 1.06, 32.98], [-4.92, -2.83, 32.98], [-6.72, -1.28, 31.52], [-4.48, 2.6, 31.52], [-2.24, 0.67, 30.11], [-0.55, 5.5, 30.11], [-3.93, -2.26, 30.11], [-2.24, 3.44, 30.09], [-4.87, 0.24, 30.1], [-6.33, -3.65, 30.1], [-4.48, 2.6, 28.69], [-6.72, -1.28, 28.69], [-2.24, 4.53, 27.28], [-3.93, -0.31, 27.28], [-0.55, -0.31, 27.28], [-2.24, 1.76, 27.28], [-6.33, 1.08, 27.28], [-4.87, -2.8, 27.28], [-6.72, -1.28, 25.87], [-4.48, 2.6, 25.87], [-2.24, 0.65, 24.45], [-0.56, 5.51, 24.44], [-3.92, -2.25, 24.45], [-2.24, 3.44, 24.49], [-4.88, 0.24, 24.48], [-6.33, -3.64, 24.48], [-4.48, 2.6, 23.06], [-6.72, -1.28, 23.06], [-2.24, 4.49, 21.61], [-3.96, -0.29, 21.61], [-0.51, -0.29, 21.6], [-2.24, 1.81, 21.72], [-6.28, 1.05, 21.72], [-4.92, -2.83, 21.72]], "relaxed_positions_A": [[-4.49, 2.58, 6.64], [-4.48, -0.0, 7.51], [-2.24, 1.29, 8.26], [-4.49, 2.59, 9.22], [-4.49, -0.0, 10.16], [-2.24, 1.29, 11.07], [-4.48, 2.59, 11.97], [-4.48, 0.0, 12.88], [-2.24, 1.29, 13.8], [-4.48, 2.59, 14.71], [-4.49, 0.01, 15.64], [-2.24, 1.33, 16.53], [-4.48, 2.59, 17.51], [-4.51, 0.02, 18.45], [-2.24, 1.34, 19.25], [-4.48, 2.6, 20.28], [-0.0, 2.58, 6.64], [-6.72, 3.88, 7.51], [-4.48, 5.18, 8.26], [-0.0, 2.59, 9.22], [-0.0, -0.0, 10.16], [-4.48, -2.59, 11.07], [-6.73, -1.29, 11.97], [0.0, 0.0, 12.88], [-4.48, 5.18, 13.8], [0.0, 2.59, 14.71], [-6.72, -3.88, 15.64], [-4.51, -2.6, 16.53], [-6.72, -1.29, 17.51], [-6.7, -3.86, 18.45], [-4.52, -2.6, 19.25], [-6.72, -1.29, 20.28], [-2.25, 6.47, 6.64], [-2.24, 3.88, 7.51], [-6.72, 1.29, 8.26], [-2.24, 6.47, 9.22], [-2.24, 3.88, 10.16], [-0.0, 5.18, 11.07], [-2.24, 6.47, 11.97], [-2.24, 3.88, 12.88], [-6.73, 1.29, 13.8], [-2.24, 6.47, 14.71], [-2.24, 3.87, 15.64], [-6.7, 1.28, 16.53], [-2.24, -1.29, 17.32], [-2.24, 3.86, 18.45], [-6.69, 1.28, 19.25], [-2.24, -1.29, 19.67], [-4.48, 2.6, 34.36], [-6.72, -1.28, 34.36], [-2.24, 4.56, 32.8], [-3.91, -0.32, 32.8], [-0.57, -0.32, 32.8], [-2.24, 1.81, 33.02], [-6.29, 1.05, 33.02], [-4.92, -2.83, 33.02], [-6.73, -1.28, 31.56], [-4.48, 2.6, 31.56], [-2.24, 0.67, 30.15], [-0.55, 5.5, 30.15], [-3.93, -2.26, 30.15], [-2.24, 3.44, 30.14], [-4.88, 0.24, 30.14], [-6.33, -3.65, 30.14], [-4.48, 2.6, 28.73], [-6.72, -1.28, 28.73], [-2.24, 4.53, 27.32], [-3.93, -0.31, 27.33], [-0.55, -0.31, 27.32], [-2.24, 1.75, 27.33], [-6.33, 1.08, 27.32], [-4.87, -2.81, 27.32], [-6.73, -1.29, 25.9], [-4.48, 2.6, 25.9], [-2.24, 0.65, 24.47], [-0.56, 5.51, 24.47], [-3.92, -2.26, 24.47], [-2.24, 3.44, 24.5], [-4.88, 0.24, 24.5], [-6.33, -3.65, 24.5], [-4.48, 2.6, 23.08], [-6.73, -1.29, 23.08], [-2.24, 4.49, 21.63], [-3.96, -0.29, 21.63], [-0.52, -0.29, 21.63], [-2.24, 1.81, 21.73], [-6.29, 1.05, 21.73], [-4.92, -2.83, 21.73]], "largest_force_eV_per_A": 0.047}, "run_times": ["structure search with the learned potential PET-MAD and D3 (88 atoms): 406 s on 16 vCPUs (AMD EPYC).", "r²SCAN+rVV10 relaxation of a slab in our DFT code, 7 runs (40 to 88 atoms): 66 to 497 s each on 16 vCPUs (AMD EPYC, Intel Xeon).", "r²SCAN+rVV10 single point of a slab in our DFT code, 7 runs (40 to 88 atoms): 51 to 788 s each on 16 vCPUs (AMD EPYC, Intel Xeon)."]}